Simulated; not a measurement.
{"formula": "Tl5AgBr2Cl4", "space_group": "Amm2", "property": "electric field gradients and quadrupole couplings", "method": {"name": "r²SCAN+rVV10", "program": "dft", "known_error": "In our tests on 74 crystals, 83 quadrupole couplings of various elements lay typically 10% from the measured ones, and within 25% four times in five, though small ones can be far off."}, "notes": ["The gradients are for atoms at rest. Vzz is the tensor's principal value of largest size. A coupling is the size of eQVzz/h, for the isotope's tabulated quadrupole moment Q (Stone, IAEA, INDC(NDS)-0833, 2021). A site's number counts its element's sites in the structure's order.", "Spin–orbit coupling is left out, which can move the gradients at and beside Tl. In our tests it moved some heavy elements' by next to nothing, and Bi's in Bi₂Se₃ by over half.", "We haven't compared a gradient at Tl1 and Tl2 with measurement, so the known error doesn't cover it.", "The remaining notes are on the crystal's structure and ground state.", "r²SCAN+rVV10 puts Cu's and Ag's filled d levels too high, so such a compound's gap is typically 1 to 2 eV too narrow, and can close.", "With spin–orbit coupling a gap in r²SCAN+rVV10 is usually too narrow, so it needn't be nearer the real one than the gap without."], "caution": "Some of these results are doubtful; see the notes after them.", "structure": {"cell": {"a": 9.825, "b": 10.135, "c": 7.909}, "sites": [["Tl", "2a", 0, 0, 0], ["Tl", "8f", 0.2661, 0.2035, 0.4218], ["Ag", "2b", 0.5, 0, 0.9146], ["Br", "4d", 0, 0.2044, 0.6889], ["Cl", "4c", 0.2955, 0, 0.1136], ["Cl", "4e", 0.5, 0.189, 0.6959]], "relaxed_in": "r²SCAN+rVV10", "starting_structure": "a calculated one from the Alexandria database"}, "values": {"sites": {"Tl1": {"Vzz_1e21_V_per_m2": 2.16, "asymmetry": 0.37}, "Tl2": {"Vzz_1e21_V_per_m2": 9.85, "asymmetry": 0.3}, "Ag": {"Vzz_1e21_V_per_m2": -4.07, "asymmetry": 0.4}, "Br": {"Vzz_1e21_V_per_m2": -6.12, "asymmetry": 0.75, "isotope": "79Br", "quadrupole_coupling_size_MHz": 45.6, "highest_NQR_line_MHz": 24.9}, "Cl1": {"Vzz_1e21_V_per_m2": 5.28, "asymmetry": 0.22, "Vzz_axis": "at 13° to its shortest bond (to Ag)", "isotope": "35Cl", "quadrupole_coupling_size_MHz": 10.4, "highest_NQR_line_MHz": 5.26}, "Cl2": {"Vzz_1e21_V_per_m2": -4.06, "asymmetry": 0.96, "Vzz_axis": "at 69° to its shortest bond (to Ag)", "isotope": "35Cl", "quadrupole_coupling_size_MHz": 8.01, "highest_NQR_line_MHz": 4.58}}}, "ground_state": {"method": "r²SCAN+rVV10", "program": "dft", "energy_above_hull_meV_per_atom": 90, "magnetic_order": "none"}, "notes_on_the_results": {"notes": ["By Löwdin's projections, Cl1's p orbital along the axis of Vzz holds 1.80 electrons, and the two across it 1.84 each on average; Cl2's p orbital along the axis of Vzz holds 1.87 electrons, and the two across it 1.80 each on average. These counts move charge from anions to cations, so they compare only between sites with like neighbours, and to about 0.03 electron. In our tests an imbalance of under 0.2 electron followed the gradient poorly.", "Where the asymmetry is near 1, Vzz's sign and axis say little.", "The remaining notes are on the crystal's structure and ground state.", "The crystal's relaxation moved far from the starting structure."]}, "run_times": {"this_property": ["r²SCAN+rVV10 single point with electric field gradients (12 atoms, 108 k-points): 54 s on 4 vCPUs (Intel Xeon).", "r²SCAN+rVV10 single point (12 atoms, 108 k-points): 70 s on 4 vCPUs (Intel Xeon).", "Together these used 8.3 vCPU-minutes."]}}